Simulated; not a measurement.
{"formula": "Ti2InB2", "space_group": "Cmmm", "property": "electric field gradients and quadrupole couplings", "method": {"name": "r²SCAN", "program": "dft", "known_error": "In our tests on 74 crystals, 83 quadrupole couplings of various elements lay typically 10% from the measured ones, and within 25% four times in five, though small ones can be far off."}, "notes": ["The gradients are for atoms at rest. Vzz is the tensor's principal value of largest size. A coupling is the size of eQVzz/h, for the isotope's tabulated quadrupole moment Q (Stone, IAEA, INDC(NDS)-0833, 2021).", "Spin–orbit coupling is left out, which can move the gradients at and beside In. In our tests it moved some heavy elements' by next to nothing, and Bi's in Bi₂Se₃ by over half."], "caution": "Some of these results are doubtful; see the notes after them.", "structure": {"cell": {"a": 3.055, "b": 12.658, "c": 3.268}, "sites": [["Ti", "4i", 0, 0.1544, 0], ["In", "2c", 0.5, 0, 0.5], ["B", "4j", 0, 0.2809, 0.5]], "relaxed_in": "r²SCAN", "starting_structure": "a calculated one from the Open Quantum Materials Database"}, "values": {"sites": {"Ti": {"Vzz_1e21_V_per_m2": 3.09, "asymmetry": 0.29, "isotope": "49Ti", "quadrupole_coupling_size_MHz": 18.5, "highest_NQR_line_MHz": 3.93}, "In": {"Vzz_1e21_V_per_m2": 2.1, "asymmetry": 0.61, "Vzz_axis": "along c", "isotope": "115In", "quadrupole_coupling_size_MHz": 39.3, "highest_NQR_line_MHz": 6.35}, "B": {"Vzz_1e21_V_per_m2": 0.65, "asymmetry": 0.22, "isotope": "11B", "quadrupole_coupling_size_MHz": 0.636, "highest_NQR_line_MHz": 0.321}}}, "ground_state": {"method": "r²SCAN", "program": "dft", "energy_above_hull_meV_per_atom": 102, "magnetic_order": "none"}, "notes_on_the_results": {"notes": ["By Löwdin's projections, In's p orbital along the axis of Vzz holds 0.82 electrons, and the two across it 0.78 each on average. These counts move charge from anions to cations, so they compare only between sites with like neighbours, and to about 0.03 electron. In our tests an imbalance of under 0.2 electron followed the gradient poorly.", "At Ti and B, a coarser mesh of k-points may change the gradient by up to a quarter, or by 0.04 × 10²¹ V/m² where it is small.", "The remaining notes are on the crystal's structure and ground state.", "The crystal lies 102 meV per atom above another structure of this formula, one from our own calculations in space group P-6m2."]}, "run_times": {"this_property": ["r²SCAN single point with electric field gradients (5 atoms, 6,318 k-points): 12 s on 16 vCPUs (Intel Xeon).", "r²SCAN single point with electric field gradients (5 atoms, 2,940 k-points): 29 s on 4 vCPUs (Intel Xeon).", "r²SCAN single point (5 atoms, 1,440 k-points): 17 s on 4 vCPUs (Intel Xeon).", "Together these used 6.3 vCPU-minutes."]}}